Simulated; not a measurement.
{"formula": "La4InSn3", "space_group": "Pmm2", "property": "magnetic ground state among collinear orders", "method": {"name": "r²SCAN", "program": "dft", "known_error": "On metals with no moment on V to Ni or in an f shell in our tests, it told rightly whether a magnet has a net moment or is an antiferromagnet in 4 of 7, gave moments to 7 of 18 that have no magnetic order, and made weak magnets' moments several times too large. Its competing phases and elements may have used any of our builds. Put on one zero, their energies agreed within 0.13 meV per atom in nine of ten, but about one magnetic run in fifty ended in another state."}, "notes": ["The moments are spins alone, and a site's is that within a sphere whose radius is about 0.4 of its atom's shortest bond.", "A label such as La1 counts that element's sites, in the structure's order.", "The values with spin–orbit coupling rest on a further run, with no atom moved and the spins started along c. All the others leave it out."], "caution": "Some of these results are doubtful; see the notes after them.", "structure": {"cell": {"a": 4.488, "b": 4.795, "c": 12.076}, "sites": [["La", "1a", 0, 0, 0], ["La", "1b", 0, 0.5, 0.4996], ["La", "1c", 0.5, 0, 0.2773], ["La", "1d", 0.5, 0.5, 0.7774], ["In", "1a", 0, 0, 0.7181], ["Sn", "1b", 0, 0.5, 0.2236], ["Sn", "1c", 0.5, 0, 0.5591], ["Sn", "1d", 0.5, 0.5, 0.0549]], "relaxed_in": "r²SCAN", "starting_structure": "a calculated one from the Alexandria database"}, "values": {"magnetic_order": "antiferromagnetic", "kind_of_order_is_decided_in_this_method": false, "net_moment_μB_per_formula_unit": 0.0, "site_moments_μB": {"La1": [0.13, -0.13], "La2": [0.15, -0.15], "La3": [0.12, -0.12], "La4": [0.16, -0.16]}, "with_spin_orbit": {"sizes_of_spin_moments_μB": {"La": 0.14}}, "without_it_on_the_same_k_points": {"sizes_of_spin_moments_μB": {"La": 0.14}}, "list_of_orders": [{"order": "the ground state's order (spins opposed in all of the La4–La4 pairs at 12.05 Å)", "energy_meV_per_magnetic_atom": -2.3}, {"order": "parallel spins", "energy_meV_per_magnetic_atom": 0}, {"order": "no moments", "energy_meV_per_magnetic_atom": 11.3}]}, "ground_state": {"method": "r²SCAN", "program": "dft", "energy_above_hull_meV_per_atom": 16}, "notes_on_the_results": {"notes": ["By their coarse meshes of k-points, the list's energies can be several meV off.", "The magnetic order is undecided, since the lowest states are too close to rank with confidence. One of them has a net moment of 1.2 μB per formula unit, and the values are for another. Spins are opposed in all of the La1–La3 pairs at 4.03 Å and in none of the La2–La4 pairs at 4.04 Å. DFT often gives a metal weak moments that the real one lacks, so this one's may not be real.", "This is the lowest state found from nine collinear starts. The list's distances and energies, per La, are from rougher runs with fewer k-points, on the structure relaxed from parallel spins. With the two compared states relaxed and with the full k-points, this state lies 3.1 meV per La below parallel spins."]}}